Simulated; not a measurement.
{"formula": "FrScPuSe5", "space_group": "Cmcm", "property": "magnetic ground state among collinear orders", "method": {"name": "r²SCAN+rVV10", "program": "dft", "known_error": "On compounds of Ce, Yb and the actinides in our tests, it told rightly whether a magnet has a net moment or is an antiferromagnet in 29 of 41, and gave moments to 30 of 43 that have no magnetic order."}, "notes": ["The moments are spins alone, and a site's is that within a sphere whose radius is about 0.4 of its atom's shortest bond.", "A label such as Se3 counts that element's sites, in the structure's order.", "The values with spin–orbit coupling rest on a further run, with no atom moved and the spins started along c. All the others leave it out. A small change in an actinide's spin doesn't show that the coupling matters little.", "Nearly all the compounds of Fr from which the hull is built are copies of like elements' compounds, so a missing competing phase is likelier than usual.", "A partly filled 5f shell has several states in r²SCAN, and a calculation can end in one that is up to 0.1 eV per atom above the lowest, with another gap and another ranking of the magnetic orders.", "The moments on plutonium are the spins alone, without the orbital moment, which opposes the spin and is usually as large or larger. The real moments on plutonium, and their order, may be quite different, or they may vanish. With five 5f electrons plutonium's real moment is about 1 μB at most, and with six it is zero, so a larger spin here doesn't mean a larger real moment.", "r²SCAN puts the filled 5f levels of plutonium too high and the empty ones too low, so the real gap may be much wider than r²SCAN's."], "caution": "Some of these results are doubtful; see the notes after them.", "structure": {"cell": {"a": 4.032, "b": 21.655, "c": 10.678}, "sites": [["Fr", "4c", 0, 0.1642, 0.25], ["Sc", "4a", 0, 0, 0], ["Pu", "4c", 0, 0.3874, 0.25], ["Se", "4c", 0, 0.9833, 0.25], ["Se", "8f", 0, 0.1951, 0.6399], ["Se", "8f", 0, 0.416, 0.515]], "relaxed_in": "r²SCAN+rVV10", "starting_structure": "a guess, made by putting other elements into another crystal's structure, with its cell estimated from like compounds, by learned potentials and a fit to DFT's volumes"}, "values": {"magnetic_order": "antiferromagnetic", "kind_of_order_is_decided_in_this_method": true, "net_moment_μB_per_formula_unit": 0.0, "site_moments_μB": {"Pu": [4.19, -4.19], "Se3": [0.05, -0.05]}, "with_spin_orbit": {"sizes_of_spin_moments_μB": {"Pu": 3.97}}, "without_it_on_the_same_k_points": {"sizes_of_spin_moments_μB": {"Pu": 4.19}}, "list_of_orders_from_another_structure_or_filling": [{"order": "the ground state's order (spins opposed in all of the Pu–Pu pairs at 4.03 Å, half at 7.23 Å and half at 8.25 Å)", "energy_meV_per_magnetic_atom": -59}, {"order": "spins opposed in none of the Pu–Pu pairs at 4.03 Å, half at 7.23 Å and half at 8.25 Å", "energy_meV_per_magnetic_atom": -55}, {"order": "spins opposed in none of the Pu–Pu pairs at 4.03 Å, all at 7.23 Å and none at 8.25 Å", "energy_meV_per_magnetic_atom": -1.1}, {"order": "spins opposed in none of the Pu–Pu pairs at 4.03 Å, all at 7.23 Å and all at 8.25 Å", "energy_meV_per_magnetic_atom": -1.0}, {"order": "parallel spins", "energy_meV_per_magnetic_atom": 0}]}, "ground_state": {"method": "r²SCAN+rVV10", "program": "dft", "energy_above_hull_meV_per_atom": 0}, "notes_on_the_results": {"notes": ["By their coarse meshes of k-points, the list's energies can be several meV off.", "Spins are opposed in all of the Pu–Pu pairs at 4.03 Å. The spins form (111) layers 1.0 to 2.7 Å apart, two up and two down.", "This is the lowest state found from eight collinear starts. The list's distances and energies, per Pu, are from rougher runs with fewer k-points, on the structure to which parallel spins first relaxed. With the two compared states relaxed and with the full k-points, this state lies 2.4 meV per Pu below parallel spins. The list leaves out further states, from −0.3 up. In the list, the state at 0 is a metal.", "Parallel spins gain 61 meV per Pu by a distortion that changes the crystal's symmetry, to which an opposed order led, and the comparison allows for that. Much of that gain may come from another filling of the f orbitals, and not from the atoms' moves.", "In its magnetic order, a distortion strains the crystal by up to 0.8% and shifts atoms by up to 0.07 Å, which is averaged out in the structure that is given. Before that averaging, Pu has 8 Se at 2.88 to 2.96 Å.", "The list is from before parallel spins gained 61 meV per Pu, so its differences hold much of that gain, and aren't couplings of the spins.", "The ground state's band edges weren't searched for again with spin–orbit coupling, so its gap with that may be too wide."]}}